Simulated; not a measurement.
{"formula": "Ba3HfSn2O9", "space_group": "P-3m1", "property": "band gap", "method": {"name": "HSE06, without phonons or spin–orbit coupling, but for the values that name the coupling", "program": "dft"}, "notes": ["The change that spin–orbit coupling makes to the gap is from HSE06 made self-consistent with it."], "structure": {"cell": {"a": 5.862, "c": 7.181}, "sites": [["Ba", "1a", 0, 0, 0], ["Ba", "2d", "1/3", "2/3", 0.3303], ["Hf", "1b", 0, 0, 0.5], ["Sn", "2d", "1/3", "2/3", 0.833], ["O", "3e", 0.5, 0, 0], ["O", "6i", 0.1671, 0.8329, 0.6673]], "relaxed_in": "r²SCAN", "starting_structure": "a calculated one from the Alexandria database"}, "values": {"band_gap_eV": 4.34, "gap_type": "indirect", "valence_top_at": "A", "conduction_bottom_at": "Γ", "least_direct_gap_eV": 4.6, "least_direct_gap_at": "Γ", "band_gap_with_spin_orbit_eV": 4.33, "least_direct_gap_with_spin_orbit_eV": 4.56}, "ground_state": {"method": "r²SCAN", "program": "dft", "energy_above_hull_meV_per_atom": 0, "band_gap_eV": 3.37, "band_gap_with_spin_orbit_eV": 3.37, "magnetic_order": "none"}, "notes_on_the_results": {"on_the_method": {"known_error": "In our tests on crystals other than halides to which it gave 4 to 6 eV, HSE06 missed 14 measured band gaps by 0.4 eV on average, nearly always too narrow, and 28 edges of absorption by as much, either way."}}, "run_times": {"this_property": ["HSE06 single point with band energies (15 atoms, 36 k-points, bands at 2 k-points): 22 s on 16 vCPUs (AMD EPYC).", "HSE06 single point (15 atoms, 18 k-points): 9 s on 16 vCPUs (AMD EPYC).", "HSE06+SOC single point (15 atoms, 18 k-points): 49 s on 16 vCPUs (AMD EPYC).", "Together these used 21 vCPU-minutes."]}}